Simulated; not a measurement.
{"formula": "BiCu3S3", "space_group": "P2_12_12_1", "property": "point defect", "of": {"defect": "F on S's site", "site": ["S", "4a", 0.0932, 0.8088, 0.4271]}, "method": {"name": "HSE06 supercell at one k-point, with the atoms held where r²SCAN left them after a search in PBEsol, and corrected for its size", "program": "VASP 6.6.1, with our DFT code for the band gap and the permittivities, and pydefect 0.10.1 for the correction"}, "notes": ["Only the nearest neighbours are listed, so longer bonds may be left out.", "The remaining notes are on the crystal's structure and ground state.", "r²SCAN puts Cu's and Ag's filled d levels too high, so such a compound's gap is typically 0.6 to 1.1 eV too narrow, and can close.", "With spin–orbit coupling a gap in r²SCAN is usually too narrow, so it needn't be nearer the real one than the gap without."], "caution": "The crystal's structure or ground state is in some doubt; see the notes after the results.", "values": {"host_band_gap_eV": 1.71, "stable_charges": [1, -1], "transition_levels": [{"charges": "+1/-1", "above_valence_band_eV": 1.03, "below_conduction_band_eV": 0.68}]}, "structure": {"cell": {"a": 6.659, "b": 7.73, "c": 10.46}, "sites": [["Bi", "4a", 0.1232, 0.1961, 0.263], ["Cu", "4a", 0.0256, 0.5599, 0.5417], ["Cu", "4a", 0.0645, 0.1734, 0.5962], ["Cu", "4a", 0.1282, 0.3637, 0.9145], ["S", "4a", 0.0932, 0.8088, 0.4271], ["S", "4a", 0.1019, 0.8271, 0.0585], ["S", "4a", 0.118, 0.5514, 0.7491]], "relaxed_in": "r²SCAN", "starting_structure": "a measured one from the Crystallography Open Database"}, "ground_state": {"method": "r²SCAN", "program": "our DFT code", "energy_above_hull_meV_per_atom": 12, "magnetic_order": "none"}, "notes_on_the_results": {"notes": ["Charges from +1 to −1 were calculated, in a supercell of 56 atoms whose images lie 10.2 Å apart. There, at one mean-value k-point, away from Γ, VASP relaxed 14 defect structures with PBEsol, and then, with r²SCAN, the best at each charge that the defect held. A relaxation stops, often at its first step in the second functional, once it is predicted to gain under 4 meV more in the first or 8 meV in the second, and that gain is counted. One that runs out of steps may have up to 50 meV left. The size correction (after Kumagai and Oba) uses a static permittivity of 12.9 to 15.9 by axis. Of three sites it is on the one that is lowest at a charge of +1, by 0.09 and 0.10 eV in PBEsol. Its other charges were started only there, and on another site its levels may differ.", "VASP then ran HSE06 on three of the defect's structures and on the perfect cell, with the atoms held. Those are the states that were stable in r²SCAN or might become so, and the hybrid hasn't tested any other charge. The valence-band top is the perfect cell's highest level, moved by r²SCAN's step from its k-point to the true top, and the gap of 1.7 eV is HSE06's by our DFT code. These values leave out spin–orbit coupling, which narrows the ground state's gap by 0.38 eV.", "As the Fermi level rises through the gap, the defect's charge goes from +1 to −1. (+1/−1) lies 1.03 eV above the valence-band top and 0.68 eV below the conduction-band bottom. It takes more than one electron at once (negative U), and there the charge 0 lies 0.20 eV higher.", "Counting from the valence-band top, the study from r²SCAN's energies, in the same gap, has (+1/−1) at 1.04 eV.", "At a charge of +1, it has 1 Bi at 2.18 Å and 1 Cu at 2.20 Å, where S had 3 Cu at 2.26 to 2.31 Å and 1 Bi at 2.61 Å (of which 2 Cu are now 3.14 to 3.57 Å away), and lies 0.5 Å off the site, and 2 Cu atoms have moved 0.9 to 1.0 Å away from the defect's site. At a charge of −1, it has 1 Cu at 2.09 Å and 1 Bi at 2.38 Å, where S had 3 Cu at 2.26 to 2.31 Å and 1 Bi at 2.61 Å (of which 1 Bi is now 3.10 Å away and 2 Cu are now 2.69 to 3.14 Å away), and lies 1.3 Å off the site, and one Bi atom has moved 1.0 Å towards the defect's site.", "The remaining notes are on the crystal's structure and ground state.", "The ground state's band edges weren't searched for again with spin–orbit coupling, so its gap with that may be too wide."], "on_the_method": {"known_error": "Twenty donors' levels were 0.13 eV from measured ones on average, but the eight deeper than 0.1 eV were 0.3 off and the worst 1.2."}}, "run_times": {"this_property": ["Our DFT code, r²SCAN single point (28 atoms, 24 k-points): 42 s on 4 vCPUs (AMD EPYC).", "Our DFT code, HSE06 single point with band energies (28 atoms, 36 k-points, bands at 4 k-points): 11 min on 32 vCPUs (Intel Xeon).", "Our DFT code, r²SCAN single point with band energies (28 atoms, 54 k-points, bands at 4 k-points): 18 s on 16 vCPUs (Intel Xeon).", "Our DFT code, r²SCAN DFPT Γ-point phonons, permittivity and Born charges with their ground state (28 atoms, 54 k-points, further k-points of its own for the field's response): 6.0 min on 16 vCPUs (AMD EPYC).", "pydefect, finite-size charge corrections, 14 runs: 2 to 3 s each on 4 vCPUs (AMD EPYC), summing to 34 s.", "Its runs, timed or not, include those on the perfect crystal, and the semilocal search for the defect's structures."]}}